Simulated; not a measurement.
{"formula": "MnPd3", "space_group": "I4/mmm", "property": "lattice thermal conductivity", "of": {"temperature_K": 600}, "method": {"name": "the phonons' Boltzmann equation with three-phonon, four-phonon and isotope scattering but none by electrons or spins, and wave-like tunnelling between branches, on forces from r²SCAN", "program": "The DFT code, phono3py 4.13 and FourPhonon 1.3, with our own scripts for the force constants", "known_error": "In our test on six metals, against the lattice's part in published calculations that have the electrons' scattering, three came within 15% and three were about 2 to 4 times too high, and four carbides and nitrides that we checked for their high values were 4 to 9 times too high."}, "notes": ["The conductivity is a mean over directions, for the perfect lattice as it is at 0 K, whether or not that survives to this temperature.", "The force constants were fitted to the forces in 48 randomly displaced supercells, without the long-range forces of Born charges, which need a gap.", "The forces are those of its antiferromagnetic order at 0 K. Heat that the spins carry is left out, and so is their scattering of phonons.", "In r²SCAN the crystal has no gap, or one of under 0.1 eV. Heat that electrons carry, which is most of a good metal's, is left out, and so is their scattering of phonons. In our test, InAs, InSb and black phosphorus, whose calculated gaps are under 0.1 eV, came within 13% of their measured conductivities. Cu, TiC and θ-TaN came within 15% of the lattice's part in published calculations that have that scattering, but W was 4 times as high. Al was about 2 to 3.5 times as high as published even without it.", "The strongest bonds set the cubic forces' share, which says little of a loosely held atom.", "The carriers' medians are weighted by the heat that each mode carries, and that of the free path needn't be the product of the other two. These medians follow whichever modes still carry the heat, so more scattering can raise them.", "Branches are counted from the lowest at each wavevector.", "The phonons' mesh has 1,350 wavevectors, and a listed mode's share of the heat is that of all its equivalent wavevectors together. The modes nearest Γ also stand for the longer waves that the mesh misses, so their shares, and those of the lowest frequencies, depend on the mesh.", "Tunnelling between branches is in the conductivity, and is left out of the shares of the heat and of the medians. Tunnelling isn't calculated again for any figure in grains, with one isotope or without four-phonon scattering.", "The grains' walls are taken to scatter every phonon.", "The heat capacity and the diffusivity too are the vibrations' alone.", "The supercells' electrons are smeared by 0.2 eV, which weakens any anomaly that comes from the Fermi surface.", "Wavevectors q are in the reciprocal axes of the conventional cell.", "The remaining notes are on the crystal's structure and ground state.", "r²SCAN can give a metal moments that are too large, or that the real one lacks, and can choose the wrong order."], "structure": {"cell": {"a": 3.897, "c": 15.656}, "sites": [["Mn", "4e", 0, 0, 0.1243], ["Pd", "4c", 0, 0.5, 0], ["Pd", "4d", 0, 0.5, 0.25], ["Pd", "4e", 0, 0, 0.3749]], "relaxed_in": "r²SCAN", "starting_structure": "a measured one from the Crystallography Open Database"}, "values": {"conductivity_W_per_m_K": 2.6, "conductivity_by_axis_W_per_m_K": {"a": 2.6, "b": 2.6, "c": 2.5}, "isotopically_pure_conductivity_W_per_m_K": 2.6, "conductivity_in_100_nm_grains_W_per_m_K": 2.3, "lattice_thermal_diffusivity_mm2_per_s": 0.94, "isochoric_heat_capacity_MJ_per_m3_K": 2.76, "heat_carriers": {"median_free_path_nm": 5.1, "median_speed_km_per_s": 2.3, "median_lifetime_ps": 2.1, "percent_of_heat_capacity_that_carries_half_the_heat": 2.6}, "frequency_below_which_heat_is_carried_cm-1": {"50%": 75, "90%": 149}, "percent_of_heat_by_frequency_cm-1": {"0 to 20": 4, "20 to 40": 19, "40 to 60": 16, "60 to 80": 15, "80 to 100": 13, "100 to 120": 10, "120 to 140": 9, "140 to 160": 7, "160 to 180": 4, "over 180": 3}, "percent_of_heat_by_branch": {"1": 17, "2": 15, "3": 26, "4": 6, "5": 7, "6": 4, "7 to 24": 25}, "modes_that_carry_the_most_heat": [{"branch": 3, "at": "q = (1/15, 0, 0)", "equivalent_wavevectors": 4, "frequency_cm-1": 25, "speed_km_per_s": 4.3, "lifetime_ps": 32, "percent_of_heat": 4.6}, {"branch": 3, "at": "q = (1/15, 0, 1/3)", "equivalent_wavevectors": 8, "frequency_cm-1": 44, "speed_km_per_s": 4.7, "lifetime_ps": 8.7, "percent_of_heat": 3.1}, {"branch": 3, "at": "q = (0, 0, 1/3)", "equivalent_wavevectors": 2, "frequency_cm-1": 31, "speed_km_per_s": 4.3, "lifetime_ps": 20, "percent_of_heat": 1.9}, {"branch": 3, "at": "q = (1/15, 1/15, 1/3)", "equivalent_wavevectors": 8, "frequency_cm-1": 54, "speed_km_per_s": 4.8, "lifetime_ps": 5.2, "percent_of_heat": 1.7}, {"branch": 2, "at": "q = (1/15, 0, 0)", "equivalent_wavevectors": 4, "frequency_cm-1": 16, "speed_km_per_s": 2.9, "lifetime_ps": 21, "percent_of_heat": 1.4}, {"branch": 3, "at": "q = (1/15, 1/15, 0)", "equivalent_wavevectors": 4, "frequency_cm-1": 40, "speed_km_per_s": 4.8, "lifetime_ps": 8.2, "percent_of_heat": 1.3}, {"branch": 3, "at": "q = (2/15, 1/15, 1/3)", "equivalent_wavevectors": 16, "frequency_cm-1": 71, "speed_km_per_s": 4.6, "lifetime_ps": 2.6, "percent_of_heat": 1.2}, {"branch": 3, "at": "q = (2/15, 1/15, 0)", "equivalent_wavevectors": 8, "frequency_cm-1": 60, "speed_km_per_s": 4.5, "lifetime_ps": 5.2, "percent_of_heat": 1.2}], "heat_capacity_weighted_anharmonic_linewidth_percent_of_frequency": 3.9, "cubic_forces_at_classical_thermal_displacements_percent_of_harmonic": 25, "four_phonon_percent_of_heat_carrying_phonons_scattering": 13, "tunnelling_percent_of_conductivity": 16}, "ground_state": {"method": "r²SCAN", "program": "dft", "energy_above_hull_meV_per_atom": 0, "magnetic_order": "antiferromagnetic"}, "notes_on_the_results": {"notes": ["The conductivity would be 15% higher without four-phonon scattering, and 1% lower in the relaxation-time approximation.", "Our own correction for the longest sound waves, which phono3py's mesh samples poorly, gives 7% of the conductivity.", "A separate calculation of its harmonic spectrum, by frozen waves, found no imaginary mode at its own wavevectors."]}, "run_times": {"this_property": ["Drawing of randomly displaced supercells: 2 s on 4 vCPUs (AMD EPYC).", "r²SCAN single point, 50 runs (spin-polarised): from 3.8 min (48 atoms, 30 k-points) to 1.8 h (80 atoms, 28 k-points) on 16 vCPUs, summing to 23 h.", "r²SCAN single point, 2 runs (80 atoms, 48 k-points, spin-polarised): 22 to 25 min each on 32 vCPUs (AMD EPYC).", "phono3py and FourPhonon, phonon Boltzmann transport with three-phonon scattering and randomly sampled four-phonon processes, after a fit of force constants to given forces (8 atoms, 1,350 three-phonon q-points): 5.4 min on 16 vCPUs (Intel Xeon).", "Together these used 389 vCPU-hours."]}}